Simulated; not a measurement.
{"formula": "NaMgRuCl6", "space_group": "P-31c", "property": "orbital make-up of the electronic states", "method": {"name": "r²SCAN, with Löwdin's projections of the states", "program": "our DFT code", "known_error": "In our tests on 61 crystals, our DFT code and VASP agreed within 0.05 eV on a centre and 1 point on a share nine times in ten, but another choice of orbitals often changes a share by 10 to 60% of itself, and typically moves a centre by 0.1 eV, or by 0.3 for an early metal's d and 0.7 for a metal's p."}, "notes": ["Our DFT code projects the states on free atoms' orbitals, made orthogonal by Löwdin's method, and our own script averages over energy, so counts and shares are approximate.", "A shell's centre is the mean energy of the middle 80% of its filled states, over all its element's atoms, and its marks are the means around their 10% and 90% points. Its count includes its share of the bonds, so a formally empty shell has one too.", "Energies are from the valence-band top, and states are counted down to −12 eV, or −17 for Cl 3p. A shell may have gaps between its marks, so its centre is a mean and needn't be a level. Weight in a distant band can pull a mark far out, and the centre too.", "The shares of the highest filled and the lowest empty state are means over any states that are degenerate with them. Those within 0.3 eV can differ, since a flatter band nearby can outweigh that state.", "The rest of the states lies in shells that aren't named, such as most elements' outer s, or in no orbital, as between the atoms. Most metals' empty p shells aren't projected on, so their neighbours' counts and shares take in part of that weight.", "The remaining notes are on the crystal's structure and ground state.", "r²SCAN can choose the wrong magnetic order, or give one to a crystal that really has none."], "caution": "The crystal's structure or ground state is in some doubt; see the notes after the results.", "structure": {"cell": {"a": 6.296, "c": 12.118}, "sites": [["Na", "2b", 0, 0, 0], ["Mg", "2c", "1/3", "2/3", 0.25], ["Ru", "2d", "2/3", "1/3", 0.25], ["Cl", "12i", 0.0148, 0.3642, 0.6386]], "relaxed_in": "r²SCAN", "starting_structure": "a calculated one from the Alexandria database"}, "values": {"filled_shells": {"Ru 4d": {"electrons_per_atom": 6.5, "centre_eV": -2.31, "lower_mark_eV": -5.0, "upper_mark_eV": -0.1}, "Cl 3p": {"electrons_per_atom": 5.5, "centre_eV": -3.33, "lower_mark_eV": -5.0, "upper_mark_eV": -1.9}}, "shares_within_0.3_eV_of_the_valence_band_top_percent": {"Ru 4d": 71, "Cl 3p": 27, "the rest": 2}, "shares_within_0.3_eV_of_the_conduction_band_bottom_percent": {"Ru 4d": 79, "Cl 3p": 18, "the rest": 2}, "shares_of_the_highest_filled_state_percent": {"Ru 4d": 69, "Cl 3p": 30, "the rest": 1}, "shares_of_the_lowest_empty_state_percent": {"Ru 4d": 80, "Cl 3p": 17, "the rest": 3}}, "ground_state": {"method": "r²SCAN", "program": "our DFT code", "energy_above_hull_meV_per_atom": 9, "magnetic_order": "antiferromagnetic"}, "notes_on_the_results": {"notes": ["The remaining notes are on the crystal's structure and ground state.", "Without a U, the gap in r²SCAN of a compound with moments on an open d shell can be several times too narrow.", "The ground state leaves out spin–orbit coupling, which is strong on Ru, and can change or remove the moments, and with them the order and any gap."]}, "run_times": {"this_property": ["Our DFT code, r²SCAN single point with density of states (36 atoms, 45 k-points, 225-point k-mesh for the density of states, spin-polarised): 2.8 min on 16 vCPUs (Intel Xeon)."]}}